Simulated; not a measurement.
{"formula": "K2NaTlAs2", "space_group": "Ibam", "property": "band gap", "method": {"name": "HSE06, without phonons or spin–orbit coupling, but for the values that name the coupling", "program": "dft", "known_error": "In our tests on 27 semiconductors to which it gave under 1 eV, HSE06 missed the measured gap by 0.2 eV on average."}, "notes": ["The change that spin–orbit coupling makes to the gap is from HSE06 made self-consistent with it.", "In our tests on 16 gaps under 4 eV, HSE06 with the coupling was 0.2 eV narrower than measured on average, and it can be 1 eV narrower in an ionic crystal."], "structure": {"cell": {"a": 6.706, "b": 15.328, "c": 6.865}, "sites": [["K", "8j", 0.2443, 0.1735, 0], ["Na", "4a", 0, 0, 0.25], ["Tl", "4b", 0.5, 0, 0.25], ["As", "8j", 0.2268, 0.3952, 0]], "relaxed_in": "r²SCAN+rVV10", "starting_structure": "a calculated one from the Open Quantum Materials Database"}, "values": {"band_gap_eV": 0.96, "gap_type": "direct", "valence_top_at": "Γ", "conduction_bottom_at": "Γ", "least_direct_gap_eV": 0.96, "band_gap_with_spin_orbit_eV": 0.89, "least_direct_gap_with_spin_orbit_eV": 0.89}, "ground_state": {"method": "r²SCAN+rVV10", "program": "dft", "energy_above_hull_meV_per_atom": 0, "band_gap_eV": 0.7, "band_gap_with_spin_orbit_eV": 0.66, "magnetic_order": "none"}, "run_times": {"this_property": ["HSE06 single point with band energies (12 atoms, 48 k-points, bands at 5 k-points): 46 s on 16 vCPUs (Intel Xeon).", "HSE06 single point (12 atoms, 16 k-points): 29 s on 16 vCPUs (Intel Xeon).", "HSE06+SOC single point (12 atoms, 16 k-points): 1.9 min on 16 vCPUs (Intel Xeon).", "Together these used 51 vCPU-minutes."]}}